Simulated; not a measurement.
{"material": "amorphous Zr₄₀Hf₃₉Al₂₁ oxynitride with 7% N", "nominal_atomic_percent": {"Al": 7.42, "Hf": 13.78, "N": 4.53, "O": 60.15, "Zr": 14.13}, "how_its_cells_were_made": "The learned potential PET-MAD-S 1.6 cooled 6 melts of about 100 atoms (starting temperature 4100 to 4500 K) at 91 to 99 K/ps, with its pressure corrected to DFT's, to 45% of their starting temperature, and then to 300 K in a few ps. VASP, in r²SCAN+rVV10 without spin, then relaxed each glass's atoms and volume at 0 K. Springs kept the hot anions from pairing. So fast a quench leaves more disorder than a real glass has, and the composition may really crystallise or unmix.", "cells": 6, "density": {"method": "The volume that VASP's r²SCAN+rVV10 gave after the learned potential's quench.", "known_error": "It was 4% from the measured density (root mean square) in 45 oxide glasses and dense films.", "g_per_cm3": 6.83}, "thermal_conductivity": {"method": "Calculated by the harmonic theory of Allen and Feldman, in r²SCAN+rVV10 without spin, by our plane-wave PAW DFT code. That relaxed each cell's atoms again at its volume, to 0.003 eV/Å, and found its force constants by perturbation theory, at 500 eV and Γ. They were interpolated to 4×4×4 wavevectors, with the long-ranged forces of the Born charges. A mode's diffusivity sums its couplings to the others by the heat flux, and we gave that sum's delta function a Gaussian's standard deviation of 1.2 meV, which is four spacings of the lower half of the modes. The modes have Bose–Einstein statistics, and the structure is frozen at every temperature. Anharmonicity, the long free paths of sound waves, any electrons' heat and a film's interfaces are left out.", "known_error": "It usually reads low, and it failed its check on films. For about 55 bulk oxide glasses at room temperature, it gave a median 0.8 of the measured value, and 0.65 to 1.1 for eight in ten. About a quarter of those were measured as diffusivities, which we multiplied by our own heat capacities. For 19 oxide and nitride films the median was 0.8 too, but that range was 0.5 to 1.6, and it predicted the changes between one laboratory's films no better than assuming none. In–Zn and In–Ga–Zn oxides read 0.45 to 0.75, and no oxide of Hf or Zr could be checked. Other temperatures are nearly unchecked, and the cold values can be much lower still, as Si₃N₄'s was at 100 K.", "numerical_tests": "In tests on three to fourteen oxide cells each, other k-points, a higher cutoff or HSE06 moved the value at 300 K by under 2%. Twice the atoms moved Al₂O₃'s by 2%, and SiO₂'s by −1 ± 8%. VASP's force constants, with our own sum, agreed within 3% in two cells.", "cautions": ["Some of these results are doubtful; see the notes after them."], "at_300_k_w_per_m_k": 0.935, "its_standard_error_over_the_cells": 0.01, "by_cell_at_300_k_w_per_m_k": {"1": 0.881, "2": 0.956, "3": 0.98, "4": 0.959, "5": 0.923, "6": 0.912}, "thermal_diffusivity_at_300_k_mm2_per_s": 0.371, "by_temperature_w_per_m_k": {"100 K": 0.427, "150 K": 0.613, "200 K": 0.755, "250 K": 0.86, "300 K": 0.935, "400 K": 1.03, "500 K": 1.08, "600 K": 1.12}, "notes_on_the_results": {"cautions": ["In cell 3, some interpolated modes away from Γ are imaginary, and are left out."]}}, "minimum_thermal_conductivity": {"method": "Cahill and Pohl's formula, for comparison, with the speeds of sound from Voigt's averages of VASP's r²SCAN+rVV10 elastic constants. For those a learned potential proposed how the ions follow a strain.", "known_error": "For about 75 oxides and nitrides, the value at 300 K was a median 1.0 times the measured one, and 0.7 to 1.6 for eight in ten. Such cells' Young's moduli average about a fifth under the measured ones, so the speeds are probably a tenth low.", "longitudinal_and_transverse_speeds_km_per_s": [5.53, 2.78], "at_300_k_w_per_m_k": 1.0, "at_high_temperature_w_per_m_k": 1.2}, "thermodynamics": {"method": "Our harmonic sums over the same r²SCAN+rVV10 modes of our DFT code, at constant volume.", "known_error": "They weren't checked against measurements. They leave out anharmonicity, expansion, the glass transition and the configurational entropy.", "heat_capacity_j_per_g_k": {"100 K": 0.142, "150 K": 0.221, "200 K": 0.285, "250 K": 0.333, "300 K": 0.369, "400 K": 0.416, "500 K": 0.443, "600 K": 0.459}, "vibrational_entropy_at_300_k_j_per_k_and_mole_of_atoms": 18.4, "zero_point_energy_mev_per_atom": 72.2}, "vibrations": {"method": "Our sums over the same harmonic r²SCAN+rVV10 modes and Allen–Feldman diffusivities of our DFT code, with the cells pooled. A participation ratio is 1 where all atoms share a mode's energy equally.", "known_error": "They weren't checked against measurements. In four cells of various glasses, VASP's wavenumbers agreed within about 5 cm⁻¹ (root mean square). So small a cell describes the lowest band poorly, and overstates a localised mode's participation ratio.", "columns": ["per cent of the modes", "their mean diffusivity in mm²/s", "per cent of the conductivity at 300 K", "their mean participation ratio at Γ", "per cent of the infrared intensity at Γ, by the Born charges of every cell"], "by_wavenumber_per_cm": {"0 to 50": [1.2, 1.163, 5.1, 0.16, 0.1], "50 to 100": [6.0, 0.542, 11.9, 0.21, 0.7], "100 to 150": [8.8, 0.417, 13.0, 0.24, 1.7], "150 to 200": [8.2, 0.389, 11.0, 0.34, 3.3], "200 to 250": [8.2, 0.358, 9.8, 0.39, 6.1], "250 to 300": [8.0, 0.339, 8.7, 0.4, 9.7], "300 to 350": [7.2, 0.32, 6.9, 0.4, 10.5], "350 to 400": [7.1, 0.324, 6.5, 0.39, 13.6], "400 to 450": [7.1, 0.334, 6.2, 0.38, 11.4], "450 to 500": [7.1, 0.329, 5.7, 0.35, 10.9], "500 to 550": [6.4, 0.317, 4.5, 0.34, 9.0], "550 to 600": [5.6, 0.287, 3.2, 0.31, 6.2], "600 to 650": [4.3, 0.311, 2.4, 0.29, 4.4], "650 to 700": [3.9, 0.311, 2.0, 0.28, 3.7], "700 to 750": [4.0, 0.278, 1.6, 0.25, 2.8], "750 to 800": [3.3, 0.218, 0.9, 0.19, 2.2], "800 to 850": [2.1, 0.167, 0.4, 0.12, 1.7], "850 to 900": [0.9, 0.103, 0.1, 0.05, 1.2], "900 to 950": [0.5, 0.063, 0.0, 0.03, 0.6], "950 to 1000": [0.1, 0.022, 0.0, 0.02, 0.1]}}, "dielectric_response": {"method": "Perturbation theory in r²SCAN+rVV10 by our DFT code, on a shifted 2×2×2 mesh, with the ions' part from the harmonic modes at Γ. One soft mode can dominate that part in a cell, so these are medians over every cell.", "known_error": "These weren't themselves checked against measurements. In 356 oxide cells both constants were a median 2% above those of a method in VASP, whose static constant erred by about 25% against measured oxides. That one was 1.6 to 1.8 times too high for five of nine films with much La or Zr, and only 0.4 to 0.6 of the four highest measured constants, those of Nb₂O₅, SrTa₂O₆, LaLuO₃ and a bismuth borate.", "electronic_dielectric_constant": 4.48, "static_dielectric_constant": 20.7, "mean_born_charges_e": {"Al": 2.99, "Hf": 4.94, "N": -3.08, "O": -2.46, "Zr": 5.03}}, "run_times": ["r²SCAN+rVV10 relaxation, perturbation theory with a field and Allen–Feldman sums in our DFT code, 6 runs (99 to 102 atoms): 492 to 825 s each on 16 vCPUs (AMD EPYC)."]}